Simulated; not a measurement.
{"material": "NbIr on ZnO(000-1)", "family": "contacts to zinc oxide and gallium oxide", "design": {"semiconductor": "ZnO", "face": "(000-1)", "contact": "NbIr"}, "name": "NbIr on ZnO(000-1)", "semiconductor": "ZnO", "semiconductor_face": "(000-1)", "contact": "NbIr", "contact_structure": "relaxed from COD 2310164", "contact_space_group": "P4/mmm", "spin": "none, so any magnetic order is left out", "terminating_element": null, "segregated_element": null, "method": "Periodic cells of alternating semiconductor and contact, each with two interfaces and its own orientation of the contact, which takes the strain. The learned potential PET-MAD chose each cell's endings and arrangement. Our DFT code then relaxed all but the semiconductor's middle in r²SCAN (PAW, 480 eV). A barrier joins r²SCAN's Fermi level to the bulk's HSE06 band edges through the electrostatic potential in that middle, with spin–orbit coupling in the valence edge. It is the named face's, and the interface energy is the mean of that face's and the opposite one's. The interface energy is against the bulk semiconductor and the strained contact, whose strain energy is the learned potential's, at the chemical potentials given, which are in the middle of any range that is left free, and against the pure element for any added atoms. That with no reservoir has each cell at the potentials that favour it least, of those that the two crystals allow. A relaxation has settled once its forces are under 0.12 eV/Å and the next step promises under 0.03 eV, or once they are under 0.35 eV/Å and two steps have gained under 0.03 eV.", "check_against_measurements": {"summary": "This method failed its comparison with measurements on such contacts. Against published electron barriers of 28 contacts on ZnO and β-Ga₂O₃, it was 0.57 eV off (root mean square), and 0.28 eV too low on average. The difference between two contacts was 0.75 eV off, which is worse than the 0.25 eV of predicting none, as it makes barriers vary with the metal far more than measured ones do. Compounds and interface energies are unchecked. That comparison came before the search was made to favour stoichiometric faces, and a rerun of most of its cases was still worse than predicting none. The calculated gaps of ZnO and β-Ga₂O₃ are only 2.50 and 4.19 eV, against a measured 3.35 (as quoted in Allen's thesis, University of Canterbury, 2008) and 4.88 (as quoted by Mock et al., Physical Review B 96, 245205, 2017), so hole barriers are probably too low. So these values are this method's, and aren't known to be a real contact's.", "properties": {}}, "notes": ["on this polar face the barrier is rough, as the potential's slope in the semiconductor's middle is followed in a straight line to the face", "every interface is clean and at 0 K; the search lets the outer 3 to 4 Å of each crystal mix, which for a reactive metal can take up most or all of the contact, as that may be only 11 Å thick", "the search is short and can miss the lowest arrangement, and the barriers have no image lowering or band bending", "the k-mesh is shifted to leave out the zone's centre, so states at a band's very edge aren't sampled; a negative barrier means that the Fermi level lies in the band, and its size is rough", "VASP supplied the band edges' small steps from the k-mesh to the true extrema, and the spin–orbit shift", "in choosing the cells, any more or less O than a stoichiometric face has was priced at whichever end of the semiconductor's range of chemical potentials favours it least", "the search could add or remove outer atoms, so the element that meets the contact needn't be the one that usually ends this face"], "caution": "Some of these results are doubtful; see the notes after them.", "electron_barrier_eV": 0.15, "hole_barrier_eV": 2.34, "hse06_band_gap_eV": 2.5, "interface_energy_J_per_m2": -1.2, "interface_energy_with_no_reservoir_J_per_m2": 1.0, "values_are": "means over the cells", "cells_without_a_result": 0, "barrier_standard_error_eV": 0.35, "barrier_standard_error_is": "from these cells' scatter", "chemical_potentials_against_the_elements_eV": {"Zn": -1.64, "O": -1.64, "Nb": -0.59, "Ir": -0.59}, "cells": [{"contact_face": "(100)", "contact_strains_percent": [-1.9, -2.4], "area_angstrom2": 63.6, "formula": "Ir24Nb30O72Zn63", "electron_barrier_eV": -0.11, "hole_barrier_eV": 2.61, "interface_energy_J_per_m2": -1.23, "rough_electron_barrier_at_the_opposite_face_eV": -0.4, "k_mesh": [6, 2, 1], "largest_force_eV_per_angstrom": 0.076, "relaxation_settled": true, "thickest_mixed_layer_angstrom": 0.5, "contact_atoms": 54, "contact_atoms_over_3.6_angstrom_from_the_semiconductors": 29, "structure_from_the_learned_potential": {"lattice_angstrom": [[4.858, 2.805, 0.0], [-8.097, 8.415, 0.0], [4.906, -3.234, 38.651]], "species": ["Nb", "Nb", "Nb", "Nb", "Nb", "Nb", "Ir", "Ir", "Ir", "Ir", "Ir", "Ir", "Nb", "Nb", "Nb", "Nb", "Nb", "Nb", "Nb", "O", "O", "O", "O", "O", "O", "O", "O", "O", "Zn", "Zn", "Zn", "Zn", "Zn", "Zn", "O", "Zn", "O", "O", "O", "O", "O", "O", "Zn", "Zn", "Zn", "Zn", "Zn", "Zn", "O", "O", "O", "O", "O", "O", "Zn", "Zn", "Zn", "Zn", "Zn", "Zn", "Zn", "Zn", "O", "O", "O", "O", "O", "O", "O", "Zn", "Zn", "Zn", "Zn", "Zn", "Zn", "Zn", "O", "O", "O", "O", "O", "O", "O", "Zn", "Zn", "Zn", "Zn", "Zn", "Zn", "Zn", "O", "O", "O", "O", "O", "O", "O", "Zn", "Zn", "Zn", "Zn", "Zn", "Zn", "Zn", "O", "O", "O", "O", "O", "O", "O", "Zn", "Zn", "Zn", "Zn", "Zn", "Zn", "Zn", "O", "O", "O", "O", "O", "O", "O", "Zn", "Zn", "Zn", "Zn", "Zn", "Zn", "Zn", "O", "O", "O", "O", "O", "O", "O", "Zn", "Zn", "Zn", "Zn", "Zn", "Zn", "O", "O", "O", "O", "O", "O", "O", "O", "Nb", "Nb", "Nb", "Nb", "Nb", "Zn", "Ir", "Ir", "Ir", "Ir", "Ir", "Ir", "Nb", "Nb", "Nb", "Nb", "Nb", "Nb", "Ir", "Ir", "Ir", "Ir", "Ir", "Ir", "Nb", "Nb", "Nb", "Nb", "Nb", "Nb", "Ir", "Ir", "Ir", "Ir", "Ir", "Ir"], "cartesian_positions_angstrom": [[-1.594, 6.451, -17.324], [-3.473, 9.698, -16.985], [0.19, 3.325, -16.958], [-4.031, 5.084, -17.365], [2.647, 4.679, -16.915], [-5.887, 8.262, -16.798], [-3.617, 7.196, -15.711], [-1.205, 8.586, -15.693], [0.441, 5.808, -15.698], [-2.06, 4.364, -15.645], [-0.02, 0.912, -15.6], [2.37, 2.252, -15.588], [-3.352, 9.589, -14.173], [-1.568, 6.49, -13.992], [0.112, 3.666, -14.012], [3.044, 3.944, -13.71], [-4.821, 6.651, -13.505], [-6.656, 9.3, -13.394], [-3.533, 3.808, -13.334], [-3.028, 5.813, -12.685], [-0.448, 7.65, -12.649], [-6.652, 7.253, -12.901], [-4.654, 8.672, -12.825], [-1.777, 2.921, -12.683], [-0.095, 5.225, -12.671], [4.396, 3.092, -12.551], [1.433, 2.755, -12.577], [-3.285, 3.75, -10.163], [-0.056, 5.558, -10.678], [4.809, 2.796, -10.627], [-4.805, 8.486, -10.718], [-1.629, 2.796, -10.655], [-1.532, 8.414, -10.77], [1.578, 2.835, -10.585], [-4.826, 6.609, -10.178], [-3.196, 5.642, -10.63], [1.627, 0.918, -10.149], [-1.597, 6.585, -10.088], [-3.154, 9.329, -10.149], [3.199, 3.754, -10.032], [-0.05, 3.727, -10.023], [-3.241, 5.621, -7.551], [1.625, 0.928, -8.109], [-4.851, 6.568, -8.137], [-1.609, 6.565, -8.081], [-3.211, 9.347, -8.12], [3.225, 3.746, -8.033], [-0.02, 3.738, -8.026], [-4.839, 8.43, -7.544], [-1.593, 8.437, -7.526], [-0.001, 5.62, -7.503], [-1.655, 2.816, -7.493], [0.007, -0.004, -7.532], [1.605, 2.785, -7.502], [-3.256, 3.744, -8.118], [-4.851, 8.416, -5.528], [-3.242, 5.616, -5.532], [-1.613, 8.423, -5.515], [-1.632, 2.81, -5.49], [-0.002, 5.618, -5.5], [0.005, -0.004, -5.517], [1.617, 2.797, -5.495], [1.625, 0.927, -4.924], [-4.853, 6.553, -4.927], [-3.236, 9.35, -4.926], [-3.246, 3.755, -4.917], [-1.627, 6.551, -4.928], [3.243, 3.737, -4.925], [-0.001, 3.743, -4.922], [1.619, 0.935, -2.929], [-4.858, 6.545, -2.929], [-3.239, 9.35, -2.929], [-3.239, 3.74, -2.929], [-1.619, 6.545, -2.929], [3.239, 3.74, -2.929], [0.0, 3.74, -2.929], [-4.858, 8.415, -2.296], [-3.239, 5.61, -2.296], [-1.619, 8.415, -2.296], [-1.619, 2.805, -2.296], [0.0, 5.61, -2.296], [0.0, 0.0, -2.296], [1.619, 2.805, -2.296], [-4.858, 8.415, -0.316], [-3.239, 5.61, -0.316], [-1.619, 8.415, -0.316], [-1.619, 2.805, -0.316], [0.0, 5.61, -0.316], [0.0, 0.0, -0.316], [1.619, 2.805, -0.316], [1.619, 0.935, 0.316], [-4.858, 6.545, 0.316], [-3.239, 9.35, 0.316], [-3.239, 3.74, 0.316], [-1.619, 6.545, 0.316], [3.239, 3.74, 0.316], [0.0, 3.74, 0.316], [1.619, 0.935, 2.296], [-4.858, 6.545, 2.296], [-3.239, 9.35, 2.296], [-3.239, 3.74, 2.296], [-1.619, 6.545, 2.296], [3.239, 3.74, 2.296], [0.0, 3.74, 2.296], [-4.858, 8.415, 2.929], [-3.239, 5.61, 2.929], [-1.619, 8.415, 2.929], [-1.619, 2.805, 2.929], [0.0, 5.61, 2.929], [0.0, 0.0, 2.929], [1.619, 2.805, 2.929], [-4.871, 8.422, 4.894], [-3.234, 5.592, 4.891], [-1.624, 8.403, 4.891], [-1.639, 2.787, 4.884], [0.011, 5.614, 4.897], [0.006, 0.008, 4.889], [1.629, 2.8, 4.895], [1.611, 0.942, 5.59], [-4.857, 6.547, 5.52], [-3.242, 9.358, 5.537], [-3.224, 3.735, 5.572], [-1.623, 6.538, 5.526], [3.247, 3.73, 5.586], [-0.011, 3.717, 5.497], [-0.088, 3.78, 7.43], [-4.833, 6.532, 7.46], [-3.227, 9.342, 7.479], [-1.554, 6.459, 7.488], [3.275, 3.73, 7.537], [1.576, 0.98, 7.548], [-3.264, 3.701, 7.554], [0.025, 5.568, 8.109], [-1.605, 8.38, 8.079], [-4.879, 8.426, 8.116], [1.582, 2.876, 8.159], [-3.232, 5.612, 8.173], [-3.23, 11.18, 8.262], [-1.612, 2.774, 8.287], [1.299, 3.651, 9.862], [-1.522, 8.189, 9.965], [-4.872, 8.378, 10.019], [-3.265, 5.586, 10.097], [-3.15, 10.983, 10.198], [-1.434, 2.92, 10.214], [-4.911, 6.409, 10.742], [-3.213, 9.084, 10.755], [-0.11, 4.417, 10.85], [-0.53, 1.417, 11.115], [-2.674, 4.079, 11.142], [2.238, 2.667, 11.205], [-1.98, 6.725, 11.175], [-6.335, 8.502, 11.271], [-1.092, 5.13, 12.324], [1.051, 1.676, 12.58], [-2.814, 8.136, 12.594], [-5.486, 7.125, 12.608], [3.261, 3.407, 12.775], [1.334, 6.486, 12.829], [-1.267, 2.928, 14.096], [1.111, 4.247, 14.125], [-0.72, 7.351, 14.122], [-5.041, 9.328, 14.183], [-7.572, 7.91, 14.184], [-3.216, 5.998, 14.188], [0.825, 1.884, 15.572], [-2.887, 8.33, 15.581], [-5.346, 6.954, 15.59], [-1.042, 5.136, 15.628], [-3.428, 3.683, 15.644], [3.246, 3.299, 15.7], [1.062, 4.276, 17.148], [-0.739, 7.413, 17.122], [-7.482, 7.86, 17.075], [-1.351, 2.88, 17.152], [-3.17, 6.002, 17.14], [-5.051, 9.267, 17.077], [-3.503, 3.778, 18.728], [-5.325, 6.928, 18.599], [0.858, 1.831, 18.434], [-1.077, 5.188, 18.741], [-2.902, 8.342, 18.596], [3.282, 3.244, 18.477], [1.102, 4.201, 20.017], [-0.805, 7.492, 20.204], [-7.472, 7.868, 19.989], [-1.307, 2.807, 20.025], [-3.215, 6.095, 20.207], [-5.061, 9.258, 19.994]]}, "structure_relaxed_in_r2scan": {"lattice_angstrom": [[4.858, 2.805, 0.0], [-8.097, 8.415, 0.0], [4.96, -3.254, 38.648]], "species": ["Nb", "Nb", "Nb", "Nb", "Nb", "Nb", "Ir", "Ir", "Ir", "Ir", "Ir", "Ir", "Nb", "Nb", "Nb", "Nb", "Nb", "Nb", "Nb", "O", "O", "O", "O", "O", "O", "O", "O", "O", "Zn", "Zn", "Zn", "Zn", "Zn", "Zn", "O", "Zn", "O", "O", "O", "O", "O", "O", "Zn", "Zn", "Zn", "Zn", "Zn", "Zn", "O", "O", "O", "O", "O", "O", "Zn", "Zn", "Zn", "Zn", "Zn", "Zn", "Zn", "Zn", "O", "O", "O", "O", "O", "O", "O", "Zn", "Zn", "Zn", "Zn", "Zn", "Zn", "Zn", "O", "O", "O", "O", "O", "O", "O", "Zn", "Zn", "Zn", "Zn", "Zn", "Zn", "Zn", "O", "O", "O", "O", "O", "O", "O", "Zn", "Zn", "Zn", "Zn", "Zn", "Zn", "Zn", "O", "O", "O", "O", "O", "O", "O", "Zn", "Zn", "Zn", "Zn", "Zn", "Zn", "Zn", "O", "O", "O", "O", "O", "O", "O", "Zn", "Zn", "Zn", "Zn", "Zn", "Zn", "Zn", "O", "O", "O", "O", "O", "O", "O", "Zn", "Zn", "Zn", "Zn", "Zn", "Zn", "O", "O", "O", "O", "O", "O", "O", "O", "Nb", "Nb", "Nb", "Nb", "Nb", "Zn", "Ir", "Ir", "Ir", "Ir", "Ir", "Ir", "Nb", "Nb", "Nb", "Nb", "Nb", "Nb", "Ir", "Ir", "Ir", "Ir", "Ir", "Ir", "Nb", "Nb", "Nb", "Nb", "Nb", "Nb", "Ir", "Ir", "Ir", "Ir", "Ir", "Ir"], "cartesian_positions_angstrom": [[-1.635, 6.425, -17.486], [-3.536, 9.736, -17.038], [0.11, 3.356, -16.814], [-4.061, 5.034, -17.513], [2.555, 4.732, -16.823], [-5.932, 8.268, -16.801], [-3.596, 7.144, -15.713], [-1.208, 8.517, -15.742], [0.329, 5.881, -15.715], [-2.125, 4.444, -15.678], [-0.089, 0.951, -15.59], [2.346, 2.305, -15.57], [-3.399, 9.486, -14.381], [-1.603, 6.45, -14.008], [0.168, 3.667, -14.007], [3.063, 3.902, -13.643], [-4.893, 6.598, -13.602], [-6.676, 9.305, -13.462], [-3.487, 3.73, -13.421], [-3.045, 5.8, -12.713], [-0.425, 7.624, -12.74], [-6.737, 7.246, -13.088], [-4.676, 8.625, -12.894], [-1.703, 2.954, -12.737], [-0.12, 5.248, -12.714], [4.5, 3.32, -12.432], [1.57, 2.739, -12.569], [-3.274, 3.737, -10.208], [-0.049, 5.545, -10.73], [4.828, 2.819, -10.575], [-4.786, 8.489, -10.809], [-1.608, 2.782, -10.693], [-1.532, 8.404, -10.672], [1.599, 2.814, -10.575], [-4.815, 6.614, -10.217], [-3.191, 5.631, -10.695], [1.675, 0.903, -10.128], [-1.592, 6.562, -10.102], [-3.16, 9.334, -10.159], [3.196, 3.765, -10.0], [-0.038, 3.719, -10.047], [-3.238, 5.611, -7.561], [1.646, 0.922, -8.107], [-4.836, 6.571, -8.164], [-1.602, 6.548, -8.092], [-3.216, 9.345, -8.125], [3.226, 3.754, -8.018], [-0.014, 3.735, -8.052], [-4.827, 8.416, -7.527], [-1.584, 8.432, -7.546], [0.014, 5.617, -7.513], [-1.651, 2.829, -7.488], [0.014, -0.006, -7.528], [1.606, 2.782, -7.493], [-3.249, 3.739, -8.164], [-4.846, 8.41, -5.524], [-3.24, 5.612, -5.548], [-1.607, 8.42, -5.535], [-1.63, 2.816, -5.496], [0.003, 5.618, -5.514], [0.009, -0.005, -5.522], [1.618, 2.796, -5.498], [1.629, 0.924, -4.915], [-4.851, 6.543, -4.92], [-3.228, 9.346, -4.92], [-3.245, 3.754, -4.91], [-1.625, 6.549, -4.928], [3.246, 3.739, -4.92], [0.001, 3.745, -4.914], [1.619, 0.935, -2.929], [-4.858, 6.545, -2.929], [-3.239, 9.35, -2.929], [-3.239, 3.74, -2.929], [-1.619, 6.545, -2.929], [3.239, 3.74, -2.929], [0.0, 3.74, -2.929], [-4.858, 8.415, -2.296], [-3.239, 5.61, -2.296], [-1.619, 8.415, -2.296], [-1.619, 2.805, -2.296], [0.0, 5.61, -2.296], [0.0, 0.0, -2.296], [1.619, 2.805, -2.296], [-4.858, 8.415, -0.316], [-3.239, 5.61, -0.316], [-1.619, 8.415, -0.316], [-1.619, 2.805, -0.316], [0.0, 5.61, -0.316], [0.0, 0.0, -0.316], [1.619, 2.805, -0.316], [1.619, 0.935, 0.316], [-4.858, 6.545, 0.316], [-3.239, 9.35, 0.316], [-3.239, 3.74, 0.316], [-1.619, 6.545, 0.316], [3.239, 3.74, 0.316], [0.0, 3.74, 0.316], [1.619, 0.935, 2.296], [-4.858, 6.545, 2.296], [-3.239, 9.35, 2.296], [-3.239, 3.74, 2.296], [-1.619, 6.545, 2.296], [3.239, 3.74, 2.296], [0.0, 3.74, 2.296], [-4.858, 8.415, 2.929], [-3.239, 5.61, 2.929], [-1.619, 8.415, 2.929], [-1.619, 2.805, 2.929], [0.0, 5.61, 2.929], [0.0, 0.0, 2.929], [1.619, 2.805, 2.929], [-4.869, 8.429, 4.905], [-3.235, 5.598, 4.897], [-1.626, 8.414, 4.9], [-1.632, 2.79, 4.892], [0.015, 5.623, 4.913], [0.011, 0.009, 4.897], [1.634, 2.8, 4.905], [1.611, 0.941, 5.597], [-4.858, 6.555, 5.52], [-3.245, 9.363, 5.55], [-3.214, 3.742, 5.558], [-1.627, 6.548, 5.508], [3.253, 3.729, 5.579], [-0.002, 3.721, 5.481], [-0.066, 3.794, 7.428], [-4.839, 6.543, 7.471], [-3.239, 9.349, 7.508], [-1.571, 6.48, 7.486], [3.289, 3.725, 7.539], [1.57, 0.97, 7.571], [-3.241, 3.715, 7.561], [0.025, 5.596, 8.031], [-1.61, 8.391, 8.079], [-4.887, 8.43, 8.143], [1.593, 2.873, 8.152], [-3.236, 5.625, 8.161], [-3.231, 11.181, 8.3], [-1.587, 2.771, 8.243], [1.369, 3.59, 9.893], [-1.507, 8.23, 9.976], [-4.886, 8.377, 10.06], [-3.284, 5.599, 10.1], [-3.196, 10.968, 10.262], [-1.366, 2.91, 10.174], [-4.908, 6.438, 10.763], [-3.211, 9.059, 10.783], [-0.073, 4.408, 10.773], [-0.555, 1.409, 11.162], [-2.641, 4.059, 11.035], [2.238, 2.632, 11.27], [-1.948, 6.721, 11.143], [-6.364, 8.491, 11.322], [-1.047, 5.129, 12.263], [1.015, 1.669, 12.654], [-2.795, 8.047, 12.608], [-5.532, 7.185, 12.676], [3.209, 3.426, 12.849], [1.426, 6.449, 12.728], [-1.312, 2.964, 14.108], [1.016, 4.324, 14.093], [-0.639, 7.179, 14.019], [-5.051, 9.341, 14.203], [-7.58, 7.881, 14.211], [-3.126, 5.866, 14.13], [0.788, 1.944, 15.593], [-2.836, 8.239, 15.484], [-5.286, 6.861, 15.495], [-1.05, 5.136, 15.695], [-3.44, 3.667, 15.654], [3.2, 3.38, 15.76], [1.016, 4.342, 17.22], [-0.69, 7.325, 17.192], [-7.5, 7.876, 16.977], [-1.398, 2.95, 17.214], [-3.134, 5.915, 17.193], [-5.064, 9.276, 16.975], [-3.537, 3.825, 18.884], [-5.348, 6.963, 18.379], [0.872, 1.793, 18.383], [-1.121, 5.25, 18.941], [-2.918, 8.364, 18.377], [3.3, 3.194, 18.45], [1.103, 4.192, 20.018], [-0.898, 7.677, 20.155], [-7.406, 7.717, 19.978], [-1.305, 2.787, 20.006], [-3.325, 6.262, 20.154], [-4.979, 9.116, 19.978]]}}, {"contact_face": "(001)", "contact_strains_percent": [-0.9, -1.9], "area_angstrom2": 63.6, "formula": "Ir24Nb32O65Zn56", "electron_barrier_eV": -0.27, "hole_barrier_eV": 2.77, "interface_energy_J_per_m2": -1.3, "rough_electron_barrier_at_the_opposite_face_eV": -0.25, "k_mesh": [6, 2, 1], "largest_force_eV_per_angstrom": 0.118, "relaxation_settled": true, "thickest_mixed_layer_angstrom": 0.0, "contact_atoms": 56, "contact_atoms_over_3.6_angstrom_from_the_semiconductors": 28, "structure_from_the_learned_potential": {"lattice_angstrom": [[4.858, 2.805, 0.0], [-8.097, 8.415, 0.0], [-4.034, 3.711, 35.692]], "species": ["Ir", "Ir", "Ir", "Ir", "Ir", "Ir", "Ir", "Ir", "Nb", "Nb", "Nb", "Nb", "Nb", "Nb", "Nb", "Nb", "O", "O", "O", "O", "O", "O", "O", "O", "Zn", "Zn", "Zn", "Zn", "Zn", "Zn", "Zn", "O", "O", "O", "O", "O", "O", "O", "Zn", "Zn", "Zn", "Zn", "Zn", "Zn", "Zn", "O", "O", "O", "O", "O", "O", "O", "Zn", "Zn", "Zn", "Zn", "Zn", "Zn", "Zn", "O", "O", "O", "O", "O", "O", "O", "Zn", "Zn", "Zn", "Zn", "Zn", "Zn", "Zn", "O", "O", "O", "O", "O", "O", "O", "Zn", "Zn", "Zn", "Zn", "Zn", "Zn", "Zn", "O", "O", "O", "O", "O", "O", "O", "Zn", "Zn", "Zn", "Zn", "Zn", "Zn", "Zn", "O", "O", "O", "O", "O", "O", "O", "Zn", "Zn", "Zn", "Zn", "Zn", "Zn", "Zn", "O", "O", "O", "O", "O", "O", "O", "Zn", "Zn", "Zn", "Zn", "Zn", "Zn", "Zn", "O", "O", "O", "O", "O", "O", "O", "O", "Nb", "Nb", "Nb", "Nb", "Nb", "Nb", "Nb", "Nb", "Ir", "Ir", "Ir", "Ir", "Ir", "Ir", "Ir", "Ir", "Nb", "Nb", "Nb", "Nb", "Nb", "Nb", "Nb", "Nb", "Ir", "Ir", "Ir", "Ir", "Ir", "Ir", "Ir", "Ir", "Nb", "Nb", "Nb", "Nb", "Nb", "Nb", "Nb", "Nb"], "cartesian_positions_angstrom": [[-4.217, 5.063, -13.133], [-5.638, 7.528, -13.106], [2.064, 5.405, -13.118], [-1.782, 6.469, -13.16], [-0.368, 4.02, -13.145], [-3.197, 8.92, -13.135], [3.484, 2.954, -13.106], [1.045, 1.57, -13.104], [-2.304, 4.54, -11.168], [-3.716, 6.983, -11.16], [-5.124, 9.438, -11.135], [-0.884, 2.096, -11.143], [1.563, 3.486, -11.132], [-7.554, 8.058, -11.127], [0.145, 5.945, -11.145], [-1.273, 8.403, -11.139], [-4.232, 5.059, -10.131], [-5.592, 7.441, -10.078], [2.009, 5.494, -10.083], [-1.777, 6.472, -10.136], [-3.204, 8.948, -10.114], [-0.347, 4.0, -10.117], [1.095, 1.5, -10.073], [3.447, 3.035, -10.075], [-1.647, 6.538, -8.102], [-3.239, 9.319, -8.094], [-0.034, 3.77, -8.098], [3.262, 3.695, -8.097], [1.586, 0.991, -8.097], [-3.23, 3.708, -8.136], [-4.888, 6.58, -8.135], [-1.608, 8.403, -7.529], [-0.011, 5.639, -7.529], [-3.207, 11.182, -7.509], [1.595, 2.865, -7.508], [-1.603, 2.764, -7.513], [-4.893, 8.46, -7.51], [-3.268, 5.599, -7.534], [-4.864, 8.425, -5.508], [-3.245, 5.61, -5.527], [-1.611, 8.415, -5.518], [-1.617, 2.802, -5.511], [0.0, 5.624, -5.519], [0.01, -0.006, -5.506], [1.615, 2.824, -5.505], [1.617, 0.952, -4.919], [-4.858, 6.553, -4.924], [-3.232, 9.344, -4.921], [-3.236, 3.743, -4.924], [-1.625, 6.547, -4.926], [3.247, 3.738, -4.92], [-0.006, 3.756, -4.921], [1.619, 0.935, -2.929], [-4.858, 6.545, -2.929], [-3.239, 9.35, -2.929], [-3.239, 3.74, -2.929], [-1.619, 6.545, -2.929], [3.239, 3.74, -2.929], [0.0, 3.74, -2.929], [-4.858, 8.415, -2.296], [-3.239, 5.61, -2.296], [-1.619, 8.415, -2.296], [-1.619, 2.805, -2.296], [0.0, 5.61, -2.296], [0.0, 0.0, -2.296], [1.619, 2.805, -2.296], [-4.858, 8.415, -0.316], [-3.239, 5.61, -0.316], [-1.619, 8.415, -0.316], [-1.619, 2.805, -0.316], [0.0, 5.61, -0.316], [0.0, 0.0, -0.316], [1.619, 2.805, -0.316], [1.619, 0.935, 0.316], [-4.858, 6.545, 0.316], [-3.239, 9.35, 0.316], [-3.239, 3.74, 0.316], [-1.619, 6.545, 0.316], [3.239, 3.74, 0.316], [0.0, 3.74, 0.316], [1.619, 0.935, 2.296], [-4.858, 6.545, 2.296], [-3.239, 9.35, 2.296], [-3.239, 3.74, 2.296], [-1.619, 6.545, 2.296], [3.239, 3.74, 2.296], [0.0, 3.74, 2.296], [-4.858, 8.415, 2.929], [-3.239, 5.61, 2.929], [-1.619, 8.415, 2.929], [-1.619, 2.805, 2.929], [0.0, 5.61, 2.929], [0.0, 0.0, 2.929], [1.619, 2.805, 2.929], [-4.836, 8.398, 4.895], [-3.253, 5.617, 4.898], [-1.619, 8.437, 4.895], [-1.632, 2.793, 4.876], [-0.013, 5.621, 4.888], [0.002, -0.022, 4.898], [1.625, 2.782, 4.888], [1.634, 0.904, 5.542], [-4.867, 6.547, 5.624], [-3.239, 9.335, 5.623], [-3.241, 3.746, 5.525], [-1.636, 6.569, 5.542], [3.244, 3.73, 5.524], [-0.002, 3.736, 5.472], [-0.025, 3.718, 7.41], [-1.632, 6.579, 7.485], [-6.448, 9.312, 7.485], [-3.219, 3.687, 7.478], [3.207, 3.768, 7.478], [-4.869, 6.531, 7.582], [-3.249, 9.334, 7.581], [-0.017, 5.604, 8.031], [1.609, 2.784, 8.036], [-3.241, 11.216, 8.155], [-3.235, 5.599, 8.159], [-1.588, 2.813, 8.158], [-4.864, 8.404, 8.336], [-1.625, 8.406, 8.337], [-0.126, 0.675, 9.924], [-2.703, 5.146, 9.924], [-0.195, 5.347, 9.964], [1.298, 2.754, 9.97], [-4.839, 8.413, 10.247], [-1.6, 8.415, 10.248], [-1.39, 2.924, 10.222], [1.478, 6.13, 10.499], [2.817, 3.805, 10.501], [-3.217, 8.437, 11.383], [-5.627, 7.004, 11.384], [2.437, 1.4, 11.624], [-0.796, 7.003, 11.623], [-3.11, 5.552, 11.768], [0.025, 0.12, 11.769], [1.352, 6.2, 12.548], [2.819, 3.654, 12.549], [0.395, 2.215, 12.654], [-1.107, 4.824, 12.653], [-4.886, 5.754, 12.948], [-3.927, 9.698, 12.951], [-6.342, 8.267, 12.956], [-2.478, 7.183, 12.954], [-1.575, 2.816, 14.484], [0.869, 4.227, 14.497], [-0.531, 6.635, 14.708], [2.254, 1.811, 14.712], [-0.179, 0.405, 14.74], [-2.966, 5.231, 14.736], [-1.977, 9.131, 14.809], [-4.406, 7.727, 14.809], [-2.454, 7.158, 16.708], [-3.924, 9.696, 16.72], [2.746, 3.754, 16.649], [1.397, 6.092, 16.647], [-4.888, 5.757, 16.716], [-6.351, 8.299, 16.712], [0.318, 2.358, 16.637], [-1.026, 4.688, 16.635], [-2.971, 5.252, 18.631], [-4.4, 7.723, 18.631], [2.265, 1.787, 18.637], [0.859, 4.222, 18.649], [-0.544, 6.653, 18.631], [-1.971, 9.127, 18.629], [-0.162, 0.386, 18.632], [-1.567, 2.822, 18.644], [-2.473, 7.19, 20.583], [-3.895, 9.652, 20.574], [2.778, 3.704, 20.589], [1.364, 6.155, 20.598], [-4.904, 5.789, 20.585], [-6.326, 8.248, 20.58], [0.348, 2.297, 20.595], [-1.065, 4.748, 20.602]]}, "structure_relaxed_in_r2scan": {"lattice_angstrom": [[4.858, 2.805, 0.0], [-8.097, 8.415, 0.0], [-4.036, 3.713, 35.706]], "species": ["Ir", "Ir", "Ir", "Ir", "Ir", "Ir", "Ir", "Ir", "Nb", "Nb", "Nb", "Nb", "Nb", "Nb", "Nb", "Nb", "O", "O", "O", "O", "O", "O", "O", "O", "Zn", "Zn", "Zn", "Zn", "Zn", "Zn", "Zn", "O", "O", "O", "O", "O", "O", "O", "Zn", "Zn", "Zn", "Zn", "Zn", "Zn", "Zn", "O", "O", "O", "O", "O", "O", "O", "Zn", "Zn", "Zn", "Zn", "Zn", "Zn", "Zn", "O", "O", "O", "O", "O", "O", "O", "Zn", "Zn", "Zn", "Zn", "Zn", "Zn", "Zn", "O", "O", "O", "O", "O", "O", "O", "Zn", "Zn", "Zn", "Zn", "Zn", "Zn", "Zn", "O", "O", "O", "O", "O", "O", "O", "Zn", "Zn", "Zn", "Zn", "Zn", "Zn", "Zn", "O", "O", "O", "O", "O", "O", "O", "Zn", "Zn", "Zn", "Zn", "Zn", "Zn", "Zn", "O", "O", "O", "O", "O", "O", "O", "Zn", "Zn", "Zn", "Zn", "Zn", "Zn", "Zn", "O", "O", "O", "O", "O", "O", "O", "O", "Nb", "Nb", "Nb", "Nb", "Nb", "Nb", "Nb", "Nb", "Ir", "Ir", "Ir", "Ir", "Ir", "Ir", "Ir", "Ir", "Nb", "Nb", "Nb", "Nb", "Nb", "Nb", "Nb", "Nb", "Ir", "Ir", "Ir", "Ir", "Ir", "Ir", "Ir", "Ir", "Nb", "Nb", "Nb", "Nb", "Nb", "Nb", "Nb", "Nb"], "cartesian_positions_angstrom": [[-4.215, 5.066, -13.163], [-5.636, 7.53, -13.127], [2.064, 5.407, -13.148], [-1.784, 6.472, -13.192], [-0.37, 4.023, -13.177], [-3.2, 8.919, -13.159], [3.484, 2.953, -13.135], [1.044, 1.574, -13.132], [-2.31, 4.542, -11.189], [-3.717, 6.977, -11.174], [-5.121, 9.442, -11.154], [-0.883, 2.097, -11.171], [1.567, 3.486, -11.157], [-7.55, 8.064, -11.157], [0.146, 5.95, -11.17], [-1.269, 8.401, -11.166], [-4.241, 5.06, -10.122], [-5.576, 7.414, -10.055], [1.989, 5.526, -10.061], [-1.779, 6.467, -10.118], [-3.215, 8.967, -10.099], [-0.331, 3.974, -10.102], [1.118, 1.467, -10.048], [3.429, 3.068, -10.056], [-1.646, 6.534, -8.106], [-3.239, 9.32, -8.102], [-0.029, 3.762, -8.108], [3.259, 3.701, -8.113], [1.591, 0.98, -8.113], [-3.23, 3.708, -8.18], [-4.886, 6.575, -8.179], [-1.605, 8.404, -7.526], [-0.006, 5.636, -7.526], [-3.212, 11.185, -7.5], [1.598, 2.855, -7.499], [-1.608, 2.77, -7.504], [-4.888, 8.449, -7.501], [-3.271, 5.595, -7.531], [-4.864, 8.421, -5.518], [-3.247, 5.607, -5.542], [-1.611, 8.413, -5.53], [-1.619, 2.802, -5.52], [0.0, 5.622, -5.531], [0.008, -0.007, -5.513], [1.614, 2.821, -5.513], [1.617, 0.948, -4.909], [-4.858, 6.549, -4.913], [-3.233, 9.341, -4.911], [-3.238, 3.741, -4.913], [-1.627, 6.543, -4.918], [3.246, 3.736, -4.909], [-0.007, 3.754, -4.911], [1.619, 0.935, -2.929], [-4.858, 6.545, -2.929], [-3.239, 9.35, -2.929], [-3.239, 3.74, -2.929], [-1.619, 6.545, -2.929], [3.239, 3.74, -2.929], [0.0, 3.74, -2.929], [-4.858, 8.415, -2.296], [-3.239, 5.61, -2.296], [-1.619, 8.415, -2.296], [-1.619, 2.805, -2.296], [0.0, 5.61, -2.296], [0.0, 0.0, -2.296], [1.619, 2.805, -2.296], [-4.858, 8.415, -0.316], [-3.239, 5.61, -0.316], [-1.619, 8.415, -0.316], [-1.619, 2.805, -0.316], [0.0, 5.61, -0.316], [0.0, 0.0, -0.316], [1.619, 2.805, -0.316], [1.619, 0.935, 0.316], [-4.858, 6.545, 0.316], [-3.239, 9.35, 0.316], [-3.239, 3.74, 0.316], [-1.619, 6.545, 0.316], [3.239, 3.74, 0.316], [0.0, 3.74, 0.316], [1.619, 0.935, 2.296], [-4.858, 6.545, 2.296], [-3.239, 9.35, 2.296], [-3.239, 3.74, 2.296], [-1.619, 6.545, 2.296], [3.239, 3.74, 2.296], [0.0, 3.74, 2.296], [-4.858, 8.415, 2.929], [-3.239, 5.61, 2.929], [-1.619, 8.415, 2.929], [-1.619, 2.805, 2.929], [0.0, 5.61, 2.929], [0.0, 0.0, 2.929], [1.619, 2.805, 2.929], [-4.838, 8.4, 4.9], [-3.251, 5.616, 4.903], [-1.619, 8.434, 4.9], [-1.628, 2.796, 4.883], [-0.009, 5.621, 4.893], [0.002, -0.019, 4.903], [1.627, 2.786, 4.893], [1.634, 0.909, 5.537], [-4.865, 6.546, 5.609], [-3.238, 9.338, 5.609], [-3.239, 3.744, 5.524], [-1.632, 6.565, 5.538], [3.245, 3.732, 5.524], [0.001, 3.737, 5.476], [-0.021, 3.721, 7.423], [-1.621, 6.56, 7.488], [-6.458, 9.331, 7.487], [-3.226, 3.685, 7.484], [3.204, 3.769, 7.484], [-4.865, 6.538, 7.574], [-3.242, 9.337, 7.574], [-0.011, 5.6, 8.062], [1.611, 2.791, 8.061], [-3.242, 11.219, 8.155], [-3.236, 5.596, 8.158], [-1.596, 2.811, 8.148], [-4.864, 8.411, 8.296], [-1.62, 8.401, 8.296], [-0.155, 0.68, 9.929], [-2.722, 5.115, 9.93], [-0.186, 5.315, 10.019], [1.283, 2.781, 10.018], [-4.85, 8.445, 10.205], [-1.58, 8.39, 10.206], [-1.365, 2.942, 10.229], [1.482, 6.114, 10.556], [2.812, 3.822, 10.553], [-3.213, 8.449, 11.312], [-5.616, 7.002, 11.312], [2.454, 1.384, 11.583], [-0.804, 7.024, 11.583], [-3.11, 5.561, 11.746], [0.034, 0.123, 11.746], [1.323, 6.228, 12.603], [2.842, 3.633, 12.602], [0.404, 2.204, 12.697], [-1.131, 4.829, 12.697], [-4.903, 5.798, 12.912], [-3.898, 9.668, 12.912], [-6.323, 8.242, 12.924], [-2.492, 7.214, 12.924], [-1.577, 2.816, 14.556], [0.867, 4.226, 14.554], [-0.543, 6.653, 14.704], [2.262, 1.795, 14.702], [-0.166, 0.388, 14.728], [-2.977, 5.254, 14.732], [-1.973, 9.132, 14.79], [-4.404, 7.733, 14.788], [-2.458, 7.162, 16.704], [-3.924, 9.698, 16.715], [2.762, 3.738, 16.655], [1.384, 6.096, 16.648], [-4.891, 5.76, 16.711], [-6.35, 8.302, 16.704], [0.338, 2.343, 16.656], [-1.039, 4.699, 16.65], [-2.982, 5.26, 18.66], [-4.402, 7.725, 18.678], [2.272, 1.779, 18.68], [0.856, 4.224, 18.659], [-0.552, 6.664, 18.666], [-1.973, 9.129, 18.675], [-0.156, 0.378, 18.676], [-1.571, 2.823, 18.653], [-2.465, 7.183, 20.604], [-3.897, 9.653, 20.595], [2.777, 3.718, 20.604], [1.364, 6.156, 20.618], [-4.897, 5.782, 20.61], [-6.331, 8.249, 20.604], [0.341, 2.314, 20.611], [-1.068, 4.748, 20.618]]}}, {"contact_face": "(100)", "contact_strains_percent": [4.6, -1.9], "area_angstrom2": 45.4, "formula": "Ir16Nb20O45Zn40", "electron_barrier_eV": 0.85, "hole_barrier_eV": 1.65, "interface_energy_J_per_m2": -1.08, "rough_electron_barrier_at_the_opposite_face_eV": -0.97, "k_mesh": [6, 4, 1], "largest_force_eV_per_angstrom": 0.113, "relaxation_settled": true, "thickest_mixed_layer_angstrom": 1.1, "contact_atoms": 36, "contact_atoms_over_3.6_angstrom_from_the_semiconductors": 18, "structure_from_the_learned_potential": {"lattice_angstrom": [[4.858, 2.805, 0.0], [-6.478, 5.61, 0.0], [1.325, 1.122, 35.649]], "species": ["Nb", "Nb", "Nb", "Nb", "Ir", "Ir", "Ir", "Ir", "Zn", "Nb", "Nb", "Nb", "Nb", "O", "O", "O", "O", "O", "O", "Zn", "Zn", "Zn", "O", "O", "Zn", "O", "O", "Zn", "Zn", "Zn", "Zn", "Zn", "Zn", "O", "O", "O", "O", "O", "Zn", "Zn", "Zn", "Zn", "Zn", "O", "O", "O", "O", "O", "Zn", "Zn", "Zn", "Zn", "Zn", "O", "O", "O", "O", "O", "Zn", "Zn", "Zn", "Zn", "Zn", "O", "O", "O", "O", "O", "Zn", "Zn", "Zn", "Zn", "Zn", "O", "O", "O", "O", "O", "Zn", "Zn", "Zn", "Zn", "Zn", "O", "O", "O", "O", "O", "Zn", "Zn", "Zn", "O", "O", "O", "O", "O", "Nb", "Nb", "Zn", "Nb", "Nb", "Ir", "Ir", "Ir", "Ir", "Nb", "Nb", "Nb", "Nb", "Ir", "Ir", "Ir", "Ir", "Nb", "Nb", "Nb", "Nb", "Ir", "Ir", "Ir", "Ir"], "cartesian_positions_angstrom": [[-0.96, 1.683, -14.508], [-3.013, 5.227, -14.42], [1.456, 3.112, -14.374], [-0.522, 6.527, -14.18], [3.694, 2.04, -12.976], [1.701, 5.524, -12.936], [1.211, 0.66, -12.984], [-0.783, 4.128, -12.909], [-1.037, 1.859, -11.811], [-2.924, 5.253, -11.674], [1.775, 2.682, -11.332], [0.204, 5.375, -10.921], [-1.21, 8.147, -10.732], [-1.669, 6.154, -10.213], [-4.202, 4.466, -10.194], [3.506, 3.352, -10.14], [1.329, 1.333, -9.908], [0.923, 4.04, -9.828], [-1.624, 8.389, -7.556], [3.218, 3.746, -8.207], [1.622, 0.995, -7.987], [0.066, 3.706, -8.04], [-1.636, 2.841, -7.655], [-0.011, 5.613, -7.53], [-1.65, 6.507, -8.074], [-3.256, 5.614, -7.497], [1.681, 2.841, -7.395], [-3.296, 3.784, -8.1], [-3.24, 5.606, -5.475], [-1.621, 2.806, -5.575], [-0.004, 5.613, -5.505], [-0.008, -0.0, -5.534], [1.637, 2.82, -5.427], [1.613, 0.926, -4.926], [-3.23, 3.727, -4.948], [-1.621, 6.552, -4.933], [3.266, 3.772, -4.925], [-0.022, 3.743, -4.94], [1.619, 0.935, -2.929], [-3.239, 3.74, -2.929], [-1.619, 6.545, -2.929], [3.239, 3.74, -2.929], [0.0, 3.74, -2.929], [-3.239, 5.61, -2.296], [-1.619, 2.805, -2.296], [0.0, 5.61, -2.296], [0.0, 0.0, -2.296], [1.619, 2.805, -2.296], [-3.239, 5.61, -0.316], [-1.619, 2.805, -0.316], [0.0, 5.61, -0.316], [0.0, 0.0, -0.316], [1.619, 2.805, -0.316], [1.619, 0.935, 0.316], [-3.239, 3.74, 0.316], [-1.619, 6.545, 0.316], [3.239, 3.74, 0.316], [0.0, 3.74, 0.316], [1.619, 0.935, 2.296], [-3.239, 3.74, 2.296], [-1.619, 6.545, 2.296], [3.239, 3.74, 2.296], [0.0, 3.74, 2.296], [-3.239, 5.61, 2.929], [-1.619, 2.805, 2.929], [0.0, 5.61, 2.929], [0.0, 0.0, 2.929], [1.619, 2.805, 2.929], [-3.248, 5.601, 4.893], [-1.605, 2.807, 4.92], [0.006, 5.573, 4.903], [-0.006, 0.005, 4.907], [1.607, 2.815, 4.915], [1.623, 0.932, 5.513], [-3.241, 3.736, 5.531], [-1.62, 6.536, 5.488], [3.238, 3.743, 5.545], [-0.006, 3.73, 5.592], [-1.546, 6.458, 7.431], [-3.351, 3.732, 7.483], [1.635, 1.011, 7.481], [3.18, 3.678, 7.52], [0.07, 3.752, 7.62], [-6.443, 5.595, 8.037], [1.628, 2.783, 8.192], [-0.01, 5.6, 8.195], [-3.224, 5.61, 8.13], [-1.673, 2.781, 8.167], [-1.609, 8.004, 9.869], [-2.053, 3.003, 9.941], [-3.063, 6.103, 9.968], [-4.881, 5.982, 10.836], [-2.498, 4.477, 11.124], [-0.881, 2.393, 11.479], [-0.392, 6.253, 11.502], [1.304, 3.728, 11.6], [1.042, 1.728, 12.03], [-0.55, 4.451, 12.133], [-2.264, 7.325, 12.154], [-3.982, 4.518, 12.67], [2.763, 4.293, 12.962], [0.182, 0.383, 14.087], [2.606, 1.726, 14.1], [-1.864, 3.894, 14.281], [0.606, 5.286, 14.321], [0.42, 2.753, 15.398], [-1.663, 6.377, 15.435], [-4.096, 4.965, 15.61], [2.814, 4.217, 15.706], [0.192, 0.322, 16.973], [-1.862, 3.926, 17.045], [2.616, 1.733, 16.975], [0.525, 5.305, 17.06], [0.36, 2.819, 18.297], [-1.674, 6.346, 18.442], [2.793, 4.218, 18.436], [-4.081, 4.906, 18.485], [0.171, 0.386, 19.839], [-1.865, 3.863, 19.876], [2.568, 1.775, 19.837], [0.575, 5.262, 19.89]]}, "structure_relaxed_in_r2scan": {"lattice_angstrom": [[4.858, 2.805, 0.0], [-6.478, 5.61, 0.0], [1.333, 1.134, 35.603]], "species": ["Nb", "Nb", "Nb", "Nb", "Ir", "Ir", "Ir", "Ir", "Zn", "Nb", "Nb", "Nb", "Nb", "O", "O", "O", "O", "O", "O", "Zn", "Zn", "Zn", "O", "O", "Zn", "O", "O", "Zn", "Zn", "Zn", "Zn", "Zn", "Zn", "O", "O", "O", "O", "O", "Zn", "Zn", "Zn", "Zn", "Zn", "O", "O", "O", "O", "O", "Zn", "Zn", "Zn", "Zn", "Zn", "O", "O", "O", "O", "O", "Zn", "Zn", "Zn", "Zn", "Zn", "O", "O", "O", "O", "O", "Zn", "Zn", "Zn", "Zn", "Zn", "O", "O", "O", "O", "O", "Zn", "Zn", "Zn", "Zn", "Zn", "O", "O", "O", "O", "O", "Zn", "Zn", "Zn", "O", "O", "O", "O", "O", "Nb", "Nb", "Zn", "Nb", "Nb", "Ir", "Ir", "Ir", "Ir", "Nb", "Nb", "Nb", "Nb", "Ir", "Ir", "Ir", "Ir", "Nb", "Nb", "Nb", "Nb", "Ir", "Ir", "Ir", "Ir"], "cartesian_positions_angstrom": [[-0.968, 1.667, -14.552], [-3.009, 5.222, -14.421], [1.458, 3.084, -14.366], [-0.501, 6.514, -14.238], [3.684, 2.039, -12.946], [1.705, 5.525, -12.946], [1.218, 0.639, -12.963], [-0.792, 4.16, -12.915], [-1.034, 1.87, -11.846], [-2.902, 5.264, -11.693], [1.8, 2.682, -11.318], [0.246, 5.362, -10.958], [-1.235, 8.164, -10.735], [-1.638, 6.167, -10.216], [-4.189, 4.453, -10.226], [3.506, 3.369, -10.133], [1.317, 1.333, -9.914], [0.921, 4.024, -9.841], [-1.627, 8.374, -7.563], [3.214, 3.749, -8.207], [1.615, 1.002, -7.999], [0.066, 3.702, -8.063], [-1.645, 2.851, -7.665], [-0.014, 5.611, -7.537], [-1.653, 6.491, -8.11], [-3.263, 5.616, -7.501], [1.679, 2.844, -7.387], [-3.308, 3.792, -8.122], [-3.241, 5.605, -5.488], [-1.623, 2.807, -5.591], [-0.006, 5.612, -5.52], [-0.009, -0.006, -5.55], [1.636, 2.82, -5.427], [1.61, 0.922, -4.918], [-3.232, 3.724, -4.939], [-1.622, 6.548, -4.923], [3.268, 3.771, -4.919], [-0.026, 3.742, -4.93], [1.619, 0.935, -2.929], [-3.239, 3.74, -2.929], [-1.619, 6.545, -2.929], [3.239, 3.74, -2.929], [0.0, 3.74, -2.929], [-3.239, 5.61, -2.296], [-1.619, 2.805, -2.296], [0.0, 5.61, -2.296], [0.0, 0.0, -2.296], [1.619, 2.805, -2.296], [-3.239, 5.61, -0.316], [-1.619, 2.805, -0.316], [0.0, 5.61, -0.316], [0.0, 0.0, -0.316], [1.619, 2.805, -0.316], [1.619, 0.935, 0.316], [-3.239, 3.74, 0.316], [-1.619, 6.545, 0.316], [3.239, 3.74, 0.316], [0.0, 3.74, 0.316], [1.619, 0.935, 2.296], [-3.239, 3.74, 2.296], [-1.619, 6.545, 2.296], [3.239, 3.74, 2.296], [0.0, 3.74, 2.296], [-3.239, 5.61, 2.929], [-1.619, 2.805, 2.929], [0.0, 5.61, 2.929], [0.0, 0.0, 2.929], [1.619, 2.805, 2.929], [-3.245, 5.607, 4.896], [-1.609, 2.812, 4.92], [0.004, 5.584, 4.91], [-0.007, 0.012, 4.912], [1.61, 2.823, 4.923], [1.624, 0.938, 5.5], [-3.241, 3.742, 5.524], [-1.621, 6.543, 5.487], [3.239, 3.752, 5.543], [-0.009, 3.736, 5.576], [-1.566, 6.476, 7.443], [-3.351, 3.746, 7.487], [1.639, 1.018, 7.478], [3.194, 3.699, 7.533], [0.062, 3.766, 7.611], [-6.435, 5.612, 8.038], [1.626, 2.801, 8.148], [-0.017, 5.611, 8.17], [-3.235, 5.616, 8.133], [-1.674, 2.805, 8.18], [-1.586, 7.992, 9.879], [-2.05, 3.045, 9.954], [-3.084, 6.151, 9.981], [-4.871, 5.956, 10.849], [-2.515, 4.507, 11.145], [-0.902, 2.383, 11.482], [-0.408, 6.259, 11.561], [1.279, 3.684, 11.655], [1.059, 1.692, 12.08], [-0.568, 4.448, 12.158], [-2.271, 7.333, 12.157], [-4.001, 4.543, 12.693], [2.752, 4.284, 12.964], [0.149, 0.397, 14.094], [2.596, 1.739, 14.105], [-1.853, 3.864, 14.258], [0.622, 5.262, 14.305], [0.428, 2.734, 15.458], [-1.658, 6.347, 15.447], [-4.073, 4.919, 15.609], [2.8, 4.212, 15.778], [0.195, 0.313, 16.968], [-1.845, 3.886, 17.027], [2.625, 1.716, 16.964], [0.55, 5.289, 17.053], [0.383, 2.803, 18.261], [-1.651, 6.32, 18.442], [2.821, 4.197, 18.48], [-4.082, 4.914, 18.413], [0.193, 0.355, 19.809], [-1.873, 3.87, 19.831], [2.591, 1.741, 19.8], [0.59, 5.261, 19.846]]}}], "notes_on_the_results": {"notes": ["in cells 1, 2 and 3 the two interfaces together hold much more O than the semiconductor's formula gives, as the search could add and remove atoms; a real contact with less O to draw on could have another barrier", "at electron barriers under 0.37 eV the Fermi level is inside r²SCAN's own conduction band, whose electrons may hold the barrier up", "a negative interface energy may mean that the two crystals gain by reacting, or may come from where a free chemical potential was put in its range. The barrier is that of the arrangements found, and another search could give a different one", "the search could add or remove atoms at the chemical potentials given, as if from a reservoir, and the interface energy includes what that gained; had the two crystals been their only source, with pure elements left over, the same cells would give 1.00 J/m², or less if those elements reacted in turn"]}, "run_times": ["structure search with the learned potential PET-MAD, 7 runs (75 to 189 atoms): 453 to 1,000 s each on 16 vCPUs (AMD EPYC, Intel Xeon).", "r²SCAN relaxation in our DFT code, 3 runs (121 to 189 atoms): 379 to 2,269 s each on 16 vCPUs (Intel Xeon).", "r²SCAN single point in our DFT code (189 atoms): 1,112 s on 16 vCPUs (Intel Xeon).", "r²SCAN single point in our DFT code, 2 runs (121 to 177 atoms): 368 to 390 s each on 16 vCPUs (Intel Xeon)."]}